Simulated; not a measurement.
{"formula": "CsNpNbO6", "space_group": "Imma", "property": "electric field gradients and quadrupole couplings", "method": {"name": "r²SCAN+U (U = 1 eV on Np)", "program": "dft", "known_error": "In our tests on 74 crystals, none a known magnet or with a U, 83 quadrupole couplings lay typically 10% from the measured ones, but small ones can be far off, and in four salts with nearly degenerate d orbitals Fe's Mössbauer splittings were mostly 1.6 to 3 times too large."}, "notes": ["The gradients are for atoms at rest. Vzz is the tensor's principal value of largest size. A coupling is the size of eQVzz/h, for the isotope's tabulated quadrupole moment Q (Stone, IAEA, INDC(NDS)-0833, 2021). A site's number counts its element's sites in the structure's order.", "Spin–orbit coupling is left out, which can move the gradients at and beside Np. In our tests it moved some heavy elements' by next to nothing, and Bi's in Bi₂Se₃ by over half.", "The gradients are those of the magnetic state, whose order, uneven filling of the orbitals or slight distortion can give a site a gradient or an asymmetry that the structure's symmetry forbids. Where it makes a site's atoms differ, the largest is given. An NQR line leaves out the hyperfine field of that order, which would split it.", "The remaining notes are on the crystal's structure and ground state.", "The ground state's moments on neptunium are the spins alone, without the orbital moments that spin–orbit coupling brings. The real moments on neptunium, and their order, may be quite different, or they may vanish.", "With spin–orbit coupling a gap in r²SCAN+U is usually too narrow, so it needn't be nearer the real one than the gap without.", "r²SCAN+U can choose the wrong magnetic order, or give one to a crystal that really has none."], "caution": "The crystal's structure or ground state is in some doubt; see the notes after the results.", "structure": {"cell": {"a": 7.436, "b": 7.787, "c": 10.713}, "sites": [["Cs", "4e", 0, 0.25, 0.6164], ["Np", "4a", 0, 0, 0], ["Nb", "4c", 0.25, 0.25, 0.25], ["O", "4e", 0, 0.25, 0.3056], ["O", "4e", 0, 0.25, 0.9262], ["O", "16j", 0.194, 0.0671, 0.1253]], "relaxed_in": "r²SCAN+U (U = 1 eV on Np)", "starting_structure": "a calculated one from the Alexandria database"}, "values": {"sites": {"Cs": {"Vzz_1e21_V_per_m2": -0.68, "asymmetry": 0.48, "isotope": "133Cs", "quadrupole_coupling_size_MHz": 0.057, "highest_NQR_line_MHz": 0.012}, "Np": {"Vzz_1e21_V_per_m2": null}, "Nb": {"Vzz_1e21_V_per_m2": -8.26, "asymmetry": 0.09, "Vzz_axis": "towards a neighbouring O", "isotope": "93Nb", "quadrupole_coupling_size_MHz": 63.9, "highest_NQR_line_MHz": 10.6}, "O1": {"Vzz_1e21_V_per_m2": -0.134, "asymmetry": 0.46, "isotope": "17O", "quadrupole_coupling_size_MHz": 0.083, "highest_NQR_line_MHz": 0.024}, "O2": {"Vzz_1e21_V_per_m2": 3.45, "asymmetry": 0.28, "isotope": "17O", "quadrupole_coupling_size_MHz": 2.14, "highest_NQR_line_MHz": 0.632}, "O3": {"Vzz_1e21_V_per_m2": 3.23, "asymmetry": 0.32, "isotope": "17O", "quadrupole_coupling_size_MHz": 2.0, "highest_NQR_line_MHz": 0.589}}}, "ground_state": {"method": "r²SCAN+U", "program": "dft", "energy_above_hull_meV_per_atom": 0, "magnetic_order": "antiferromagnetic"}, "notes_on_the_results": {"notes": ["In 10²¹ V/m², Vzz comes out as +7.42 (asymmetry 0.06) at Np. That isn't given as a value, since the f shell may be partly filled, and this calculation can't be relied on for which of its orbitals are filled.", "Among the atoms of Nb, Vzz lies along 2 different directions.", "By Löwdin's projections, Nb's d orbitals hold 2.97 electrons, and dxy + dx²−y² − (dxz + dyz)/2 − dz² is −0.06, with z along the axis of Vzz. These counts move charge from anions to cations, so they compare only between sites with like neighbours, and to about 0.03 electron. A positive imbalance makes Vzz more positive, but uneven p orbitals, which aren't counted, often outweigh it.", "The remaining notes are on the crystal's structure and ground state.", "The electrons with a U may settle in several states, and this is the lowest that a search found in this cell.", "The ground state's band edges weren't searched for again with spin–orbit coupling, so its gap with that may be too wide."]}, "run_times": {"this_property": ["r²SCAN+U single point with electric field gradients (36 atoms, 64 k-points, spin-polarised): 37 s on 16 vCPUs (Intel Xeon).", "r²SCAN+U single point (36 atoms, 64 k-points, spin-polarised): 64 s on 16 vCPUs (Intel Xeon).", "Together these used 27 vCPU-minutes."]}}